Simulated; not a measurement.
{"formula": "C4H10DyN3O12", "space_group": "P-1", "property": "band gap under pressure", "method": {"name": "r²SCAN+rVV10, from cells of slightly less and more volume with the shape and atoms relaxed, at 0 K", "program": "our DFT code", "known_error": "In our tests of r²SCAN on nine mostly stiff crystals without moments, the gap's dE/d ln V was on average 1.0 eV from the measured one and its dE/dP 7 meV per GPa, though a soft crystal's error per GPa can be many times that; none of those tests used our PAW files with 4f in the core."}, "notes": ["Its molecules, chains or layers are only weakly bound to one another, so the modulus, and any slope per GPa, is rough.", "With 4f held in the core, the band edges are those of the other electrons, and the real crystal may have a 4f level between them.", "The remaining notes are on the crystal's structure and ground state.", "Dy is calculated as trivalent, with its 4f electrons held in the core, so their moment and levels are left out. Its PAW file is pslibrary's, regenerated with an added f projector that was set by agreement with VASP.", "The gap in r²SCAN+rVV10 is usually too narrow, but the 4f levels that are left out, above all Pr's and Tb's, can really lie inside a wide gap, and make the real one narrower still."], "caution": "Some of these results are doubtful; see the notes after them.", "structure": {"cell": {"a": 7.871, "b": 8.675, "c": 9.564, "alpha": 66.84, "beta": 89.26, "gamma": 71.39}, "sites": [["Dy", "2i", 0.0909, 0.4798, 0.2567], ["C", "2i", 0.0968, 0.7416, 0.4406], ["C", "2i", 0.1117, 0.1908, 0.0881], ["C", "2i", 0.1715, 0.8892, 0.4195], ["C", "2i", 0.195, -0.0086, 0.1414], ["O", "2i", 0.0145, 0.2791, 0.465], ["O", "2i", 0.0173, 0.2708, 0.9597], ["O", "2i", 0.1422, 0.2614, 0.1723], ["O", "2i", 0.1539, 0.6502, 0.3648], ["O", "2i", 0.205, 0.3439, 0.6958], ["O", "2i", 0.2133, 0.5057, 0.8167], ["O", "2i", 0.2648, 0.8293, 0.8188], ["O", "2i", 0.3394, 0.5133, 0.1199], ["O", "2i", 0.3638, 0.2909, 0.4231], ["O", "2i", 0.4349, 0.9572, 0.6684], ["O", "2i", 0.4716, 0.8917, 0.9124], ["O", "2i", 0.4555, 0.387, 0.7323], ["N", "2i", 0.2928, 0.9066, 0.2989], ["N", "2i", 0.2938, 0.4106, 0.7493], ["N", "2i", 0.3894, 0.8907, 0.8039], ["H", "2i", 0.0623, 1.0166, 0.3869], ["H", "2i", 0.0911, 0.934, 0.1384], ["H", "2i", 0.2459, 0.86, 0.5278], ["H", "2i", 0.2912, 0.9621, 0.0643], ["H", "2i", 0.3098, 0.6033, 0.0146], ["H", "2i", 0.3367, 0.2224, 0.5233], ["H", "2i", 0.3725, 0.9796, 0.3056], ["H", "2i", 0.3824, 0.7824, 0.3155], ["H", "2i", 0.43, 0.5384, 0.1685], ["H", "2i", 0.4413, 0.2018, 0.3889]], "relaxed_in": "r²SCAN+rVV10", "starting_structure": "a measured one from the Crystallography Open Database"}, "values": {"gap_slope_with_pressure_meV_per_GPa": -4.4, "gap_slope_with_log_volume_eV": 0.1, "least_direct_gap_slope_with_log_volume_eV": 0.0, "hydrostatic_bulk_modulus_GPa": 22.4}, "ground_state": {"method": "r²SCAN+rVV10", "program": "our DFT code", "energy_above_hull_meV_per_atom": 349, "band_gap_eV": 3.67, "magnetic_order_without_4f_moments": "none"}, "notes_on_the_results": {"notes": ["With 2% less and more volume (steps of 0.02 in ln V), and the shape and atoms relaxed, the pressure changes by +0.49 and −0.41 GPa, which is a bulk modulus of 22.4 GPa. Each 1% of volume changes a by 0.31%, b by 0.33% and c by 0.40%, and the angles too.", "The r²SCAN+rVV10 gap changes by −4 meV when squeezed and by 0 meV when stretched, so dE/d ln V is 0.10 eV and dE/dP is −4.4 meV per GPa. The two sides differ, so that slope is rough.", "The least direct gap changes by −2 meV when squeezed and by −2 meV when stretched, so its dE/d ln V is 0.00 eV and its dE/dP is 0.0 meV per GPa. The two sides differ, so that slope is rough.", "A slope of under 1 eV in the volume is within the method's error, so even its sign is unsure.", "The remaining notes are on the crystal's structure and ground state.", "Its volume ends 5% smaller than in the measured structure from which it began. The calculation leaves out thermal and zero-point expansion."]}, "run_times": {"this_property": ["Our DFT code, r²SCAN+rVV10 relaxation in a fixed cell, 11 runs (60 atoms, 72 k-points): from 28 s (1 step) to 2.3 min (10 steps) on 16 vCPUs (AMD EPYC), summing to 16 min.", "Our DFT code, r²SCAN+rVV10 single point with band energies, 3 runs (60 atoms, bands at 66 k-points): from 22 s to 35 s (both of those: 18 k-points) on 16 vCPUs (AMD EPYC), summing to 80 s.", "Together these used 4.7 vCPU-hours."]}}